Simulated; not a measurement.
{"material": "amorphous SiO₂/largely crystalline HfO₂ with an oxide layer of 75% Na and 25% Mo", "family": "dipole layers between amorphous silica and largely crystalline hafnia", "design": {"dopant": "Na", "codopant": "Mo", "share": 25}, "added_cations_1e14_per_cm2": {"Mo": 1.81, "Na": 5.44}, "method": "Learned potentials made this structure. NEP89 quenched the two films, and PET-MAD relaxed them, and then, with every mass set to 25 u, melted the middle of the stack at 5000 K, held it at 3200 K for 4.5 ps, cooled it to 1400 K in 9 ps and then to 100 K, and relaxed it. r²SCAN at 500 eV (PAW, Γ point, dipole correction) then relaxed it for up to 12 steps, towards 0.12 eV/Å. Atoms tagged 0 stayed where the potentials put them, and those tagged 2 moved as one body. The undoped stacks' and crystalline oxides' values were calculated beforehand in the DFT code, with the same PAW files. A threshold shift is the vacuum step of a blank, which is the same stack with a layer of HfO₂, less this stack's.", "check_against_measurements": "This method missed its check: for six elements, differences between mean shifts were 0.32 V off, where 0.25 was allowed and predicting no change gives 0.44. That supports a large change's direction, and not its size. The other quantities are unchecked. No measured shift was compared for Mo. No measured shift was compared for Na.", "limits": "There is no silicon channel, gate metal or fixed charge, and the layer was put at the interface by hand. The potentials have no explicit long-range electrostatics. PET-MAD's energies favour large dipoles more than r²SCAN's do, so it probably exaggerates differences between layers. The slab's free faces can set its gap. The melt's height is fixed by an assumed volume for each oxide, which the added thickness mostly repeats.", "note": "This is one small glass. Its step scatters from glass to glass by 0.6 to 1.2 V, depending on the layer, so only the mean of many is a prediction. A state's shares are as the DFT code divides it among the atoms, and another division would give other shares.", "zero_of_the_shifts": "The blank only adds HfO₂ to HfO₂, which should shift nothing, yet its vacuum step lies 0.26 ± 0.05 V from that of the stack with no layer, for an unknown cause. So the zero of these shifts is unsure by about that much, and those from the blank were mostly more negative than the measured ones.", "threshold_shift_of_all_cells_V": {"mean": -1.388, "standard_error": 0.07, "cells": 127, "mean_from_the_stack_with_no_layer": -1.122}, "r2SCAN": {"vacuum_step_hafnia_less_silica_eV": -1.192, "slab_gap_eV": 2.446, "highest_filled_state_shares": {"Si": 0.04, "O": 0.93, "Hf": 0.0, "Na": 0.02, "Mo": 0.0}, "lowest_empty_state_shares": {"Si": 0.02, "O": 0.38, "Hf": 0.01, "Na": 0.01, "Mo": 0.58}, "threshold_shift_V": -0.83, "largest_force_left_eV_per_angstrom": 0.07, "dopants": {"Mo": {"effective_coordination_number": 4.18, "oxygen_bond_angstrom": 1.807, "share_of_its_oxygens_on_Si": 0.2, "share_of_its_oxygens_on_Hf": 0.6}, "Na": {"effective_coordination_number": 3.97, "oxygen_bond_angstrom": 2.402, "share_of_its_oxygens_on_Si": 0.71, "share_of_its_oxygens_on_Hf": 0.29}}, "Si_O_Si_bridges": 45, "oxygens_on_one_Si": 7, "O_O_bonds": 0}, "structure_from_the_learned_potentials": {"cell_angstrom": [10.5, 10.5, 29.0], "elements": "Si O Si O Si O Si Si O O O Si O Si O O O Si O O O O Si O Si O O O O Si O O O O O O Si Si Si Si Si O O O O O Si O O O O O O O O O Si O O O Si Si O O O Si O Si O O Si Si O O Hf Hf O O Hf O Hf O O O O Hf Hf O Hf O Hf O O Hf O O O O O Hf O Hf O O O O Hf O O O O Hf O O Hf O O Hf Hf O O Hf O Hf Hf O Hf O O O Hf O O O Hf O O O O O O Hf Hf O O Na O O Na O O Na O Na Na Mo Na Mo O O O", "tags": "01010000111111011111110110011001001011101000011110000010000101001101001012122112212112211222111221112121111122121111221112221212122122122212122211111111111111111", "positions_angstrom": [[3.743, 9.258, 7.434], [5.252, 3.671, 11.124], [0.996, 9.025, 6.592], [4.37, 1.336, 11.197], [5.669, 6.847, 7.6], [3.729, 0.395, 7.647], [1.188, 6.043, 6.273], [9.689, 3.949, 6.042], [8.667, 9.25, 12.812], [2.155, 8.194, 12.546], [7.754, 3.699, 12.446], [8.743, 1.256, 9.494], [1.222, 7.446, 10.252], [1.334, 4.084, 11.159], [6.398, 7.084, 9.025], [8.098, 6.969, 13.889], [4.877, 2.174, 13.797], [6.469, 4.526, 11.792], [0.385, 4.6, 9.987], [9.104, 10.481, 10.481], [5.789, 5.53, 12.818], [0.252, 3.244, 12.046], [3.985, 4.706, 6.394], [8.892, 1.34, 12.724], [4.568, 0.839, 12.765], [5.349, 4.508, 5.469], [6.988, 3.467, 7.302], [8.867, 2.553, 10.441], [3.012, 0.21, 13.054], [10.188, 5.199, 8.707], [9.614, 4.097, 7.669], [0.467, 10.295, 12.567], [8.946, 6.193, 8.992], [3.477, 3.138, 6.633], [1.831, 5.473, 11.966], [4.702, 2.614, 8.714], [5.54, 2.516, 15.327], [8.713, 7.615, 12.607], [4.243, 2.718, 10.34], [4.295, 1.884, 7.33], [9.104, 2.843, 12.064], [2.595, 9.152, 6.285], [4.532, 5.652, 7.645], [8.241, 4.316, 5.336], [0.747, 9.041, 8.203], [2.68, 3.308, 10.632], [1.259, 7.015, 11.815], [7.942, 7.461, 11.159], [10.27, 7.067, 12.453], [8.18, 1.117, 6.298], [0.695, 7.567, 5.926], [9.844, 1.242, 8.307], [0.072, 10.287, 6.104], [0.232, 5.026, 5.455], [1.961, 9.94, 10.571], [2.716, 5.594, 5.869], [6.854, 4.629, 6.151], [5.634, 1.477, 6.518], [7.288, 1.22, 8.709], [5.036, 1.26, 16.202], [9.772, 1.103, 6.656], [9.435, 10.465, 12.078], [5.046, 8.304, 7.097], [3.22, 8.6, 8.827], [7.173, 5.084, 10.45], [7.638, 6.486, 9.885], [6.85, 6.189, 6.661], [1.744, 8.769, 9.457], [0.929, 5.877, 7.884], [10.278, 2.436, 5.858], [1.959, 9.818, 12.198], [7.044, 1.832, 7.213], [9.19, 6.526, 18.079], [2.858, 2.95, 21.651], [5.196, 1.128, 18.284], [1.609, 6.442, 23.237], [5.712, 4.697, 23.661], [9.175, 9.897, 18.006], [2.54, 9.966, 19.524], [0.462, 4.693, 23.664], [1.609, 2.944, 23.237], [3.957, 1.155, 19.978], [8.107, 2.944, 21.652], [6.69, 1.127, 19.769], [9.233, 1.171, 19.972], [9.521, 8.192, 22.133], [6.859, 2.945, 23.238], [3.858, 2.924, 18.084], [2.512, 2.943, 19.535], [0.465, 8.193, 23.658], [4.271, 8.196, 22.133], [5.386, 9.946, 21.848], [6.366, 2.864, 18.012], [5.236, 4.523, 18.12], [1.418, 4.707, 19.831], [0.464, 1.195, 23.66], [8.106, 6.448, 21.651], [3.886, 9.892, 18.029], [1.23, 6.27, 17.903], [5.22, 8.208, 18.362], [2.905, 4.698, 23.609], [7.773, 6.422, 19.501], [0.135, 6.441, 21.848], [3.659, 6.649, 17.759], [6.684, 8.143, 19.784], [1.442, 8.164, 19.65], [7.824, 9.902, 19.52], [6.383, 9.856, 17.971], [0.137, 2.945, 21.847], [2.856, 9.944, 21.65], [1.039, 2.956, 18.038], [9.522, 4.693, 22.134], [4.011, 4.82, 19.845], [9.008, 2.844, 17.996], [10.456, 1.164, 18.313], [9.236, 8.233, 19.991], [8.156, 1.198, 23.609], [1.608, 9.943, 23.235], [10.441, 8.253, 18.259], [1.171, 10.022, 17.936], [0.739, 7.933, 16.164], [9.522, 1.195, 22.134], [5.714, 1.195, 23.663], [6.858, 6.446, 23.236], [7.746, 2.883, 19.561], [2.906, 8.195, 23.608], [2.565, 6.391, 19.56], [2.906, 1.197, 23.602], [6.23, 6.435, 17.884], [8.153, 4.696, 23.606], [4.271, 4.696, 22.134], [9.197, 4.659, 19.968], [8.157, 8.195, 23.609], [8.106, 9.946, 21.652], [10.401, 4.663, 18.343], [5.385, 2.945, 21.849], [2.856, 6.445, 21.651], [5.714, 8.198, 23.66], [3.991, 8.125, 19.977], [0.133, 9.944, 21.848], [6.684, 4.674, 19.645], [4.274, 1.195, 22.132], [6.86, 9.945, 23.238], [5.385, 6.447, 21.846], [5.223, 4.036, 15.832], [3.108, 10.444, 15.835], [9.64, 4.537, 16.325], [2.23, 5.747, 15.129], [3.847, 4.652, 13.644], [5.608, 10.188, 13.012], [10.02, 1.483, 16.084], [7.322, 10.494, 14.382], [3.474, 8.183, 15.663], [6.678, 5.654, 14.895], [10.055, 6.202, 14.818], [9.048, 2.912, 15.729], [5.69, 7.924, 12.566], [2.316, 7.036, 16.274], [1.428, 1.192, 19.789], [9.504, 3.33, 14.132], [7.255, 2.412, 15.337]]}, "structure_after_r2SCAN": {"cell_angstrom": [10.5, 10.5, 29.0], "elements": "Si O Si O Si O Si Si O O O Si O Si O O O Si O O O O Si O Si O O O O Si O O O O O O Si Si Si Si Si O O O O O Si O O O O O O O O O Si O O O Si Si O O O Si O Si O O Si Si O O Hf Hf O O Hf O Hf O O O O Hf Hf O Hf O Hf O O Hf O O O O O Hf O Hf O O O O Hf O O O O Hf O O Hf O O Hf Hf O O Hf O Hf Hf O Hf O O O Hf O O O Hf O O O O O O Hf Hf O O Na O O Na O O Na O Na Na Mo Na Mo O O O", "tags": "01010000111111011111110110011001001011101000011110000010000101001101001012122112212112211222111221112121111122121111221112221212122122122212122211111111111111111", "positions_angstrom": [[3.743, 9.258, 7.434], [5.146, 3.522, 11.171], [0.996, 9.025, 6.592], [4.263, 1.152, 11.023], [5.669, 6.847, 7.6], [3.729, 0.395, 7.647], [1.188, 6.043, 6.273], [9.689, 3.949, 6.042], [8.568, 9.042, 12.754], [2.041, 8.076, 12.512], [7.673, 3.61, 12.323], [8.739, 1.185, 9.494], [1.248, 7.343, 10.182], [1.285, 3.962, 11.121], [6.398, 7.084, 9.025], [8.152, 6.716, 13.908], [4.754, 1.942, 13.54], [6.406, 4.422, 11.683], [0.337, 4.545, 9.979], [9.033, 10.332, 10.404], [5.752, 5.472, 12.684], [0.242, 3.12, 12.026], [3.985, 4.706, 6.394], [8.701, 1.134, 12.635], [4.452, 0.611, 12.567], [5.349, 4.508, 5.469], [6.988, 3.467, 7.302], [8.9, 2.437, 10.471], [2.9, 0.061, 12.97], [10.188, 5.199, 8.707], [9.614, 4.097, 7.669], [0.328, 10.153, 12.537], [8.946, 6.193, 8.992], [3.477, 3.138, 6.633], [1.819, 5.361, 11.895], [4.702, 2.614, 8.714], [5.322, 2.133, 15.091], [8.662, 7.405, 12.607], [4.176, 2.609, 10.303], [4.295, 1.884, 7.33], [9.051, 2.697, 12.125], [2.595, 9.152, 6.285], [4.532, 5.652, 7.645], [8.241, 4.316, 5.336], [0.747, 9.041, 8.203], [2.619, 3.188, 10.567], [1.213, 6.88, 11.737], [7.828, 7.23, 11.199], [10.202, 6.87, 12.302], [8.18, 1.117, 6.298], [0.695, 7.567, 5.926], [9.844, 1.242, 8.307], [0.072, 10.287, 6.104], [0.232, 5.026, 5.455], [1.855, 9.864, 10.548], [2.716, 5.594, 5.869], [6.854, 4.629, 6.151], [5.634, 1.477, 6.518], [7.288, 1.22, 8.709], [4.811, 0.795, 15.835], [9.772, 1.103, 6.656], [9.294, 10.284, 12.017], [5.046, 8.304, 7.097], [3.22, 8.6, 8.827], [7.029, 4.936, 10.268], [7.593, 6.36, 9.852], [6.85, 6.189, 6.661], [1.729, 8.702, 9.434], [0.929, 5.877, 7.884], [10.278, 2.436, 5.858], [1.812, 9.688, 12.156], [7.044, 1.832, 7.213], [8.864, 5.957, 17.741], [2.431, 2.365, 21.272], [4.823, 0.584, 17.925], [1.182, 5.857, 22.858], [5.285, 4.112, 23.282], [8.792, 9.326, 17.606], [2.157, 9.391, 19.136], [0.036, 4.108, 23.284], [1.183, 2.36, 22.858], [3.551, 0.589, 19.601], [7.68, 2.359, 21.272], [6.294, 0.557, 19.393], [8.828, 0.61, 19.573], [9.094, 7.608, 21.754], [6.432, 2.36, 22.858], [3.485, 2.364, 17.711], [2.137, 2.36, 19.164], [0.038, 7.608, 23.278], [3.845, 7.612, 21.754], [4.96, 9.361, 21.468], [5.983, 2.321, 17.678], [4.846, 4.01, 17.787], [1.031, 4.134, 19.512], [0.038, 0.61, 23.281], [7.679, 5.863, 21.271], [3.509, 9.355, 17.644], [0.923, 5.658, 17.517], [4.843, 7.647, 17.949], [2.479, 4.113, 23.23], [7.392, 5.882, 19.115], [-0.292, 5.856, 21.468], [3.364, 5.894, 17.469], [6.278, 7.594, 19.394], [1.054, 7.573, 19.244], [7.434, 9.337, 19.125], [6.01, 9.294, 17.563], [-0.29, 2.36, 21.468], [2.429, 9.359, 21.27], [0.657, 2.391, 17.698], [9.095, 4.108, 21.755], [3.608, 4.204, 19.53], [8.621, 2.286, 17.575], [10.09, 0.59, 17.942], [8.836, 7.677, 19.6], [7.73, 0.613, 23.23], [1.181, 9.358, 22.855], [10.074, 7.697, 17.859], [0.782, 9.458, 17.577], [0.588, 7.389, 15.819], [9.095, 0.61, 21.754], [5.287, 0.61, 23.283], [6.431, 5.861, 22.857], [7.359, 2.332, 19.178], [2.48, 7.61, 23.228], [2.192, 5.797, 19.211], [2.479, 0.612, 23.223], [5.93, 5.911, 17.479], [7.726, 4.111, 23.226], [3.845, 4.111, 21.755], [8.787, 4.062, 19.6], [7.73, 7.61, 23.23], [7.679, 9.362, 21.273], [10.065, 4.123, 18.037], [4.959, 2.36, 21.47], [2.43, 5.86, 21.271], [5.288, 7.613, 23.281], [3.594, 7.551, 19.571], [-0.294, 9.359, 21.468], [6.295, 4.143, 19.28], [3.847, 0.61, 21.752], [6.433, 9.36, 22.859], [4.958, 5.862, 21.467], [4.966, 3.633, 15.607], [3.085, 9.793, 15.336], [9.418, 4.043, 16.052], [2.0, 5.178, 14.779], [3.84, 4.375, 13.399], [5.453, 9.923, 12.799], [9.712, 0.955, 15.707], [7.088, 10.052, 14.344], [3.419, 7.497, 15.523], [6.538, 5.55, 14.867], [9.995, 5.395, 14.315], [8.809, 2.442, 15.463], [5.57, 7.748, 12.125], [2.092, 6.418, 15.971], [1.031, 0.61, 19.422], [9.324, 3.052, 13.884], [7.031, 2.018, 15.075]]}, "run_times": ["melt and quench of 2 cells with the learned potential PET-MAD, 64 runs (161 atoms): 1,928 to 7,036 s each on 4 vCPUs (AMD EPYC, Intel Xeon).", "r²SCAN relaxation, 127 runs (161 atoms): 103 to 718 s each on 16 vCPUs (AMD EPYC, Intel Xeon).", "HSE06 single point, 4 runs (161 atoms): 745 to 790 s each on 16 vCPUs (AMD EPYC, Intel Xeon)."]}